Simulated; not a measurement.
{"formula": "Cu2InAlS4", "space_group": "I-4", "property": "point defect", "of": {"defect": "Cu on In's site"}, "method": {"name": "r²SCAN supercell at one k-point, searched from several starting structures in PBEsol, corrected for its size, and set against HSE06's band edges", "program": "VASP 6.6.1, with our DFT code for the band edges and the permittivity, and pydefect 0.10.1 for the correction"}, "notes": ["Charges from +2 to −4 were calculated, in a supercell of 48 atoms whose images lie 10.1 Å apart. There, at one mean-value k-point, away from Γ, VASP relaxed 23 defect structures with PBEsol, and then, with r²SCAN, the best at each charge that the defect held. A relaxation stops, often at its first step in the second functional, once it is predicted to gain under 4 meV more in the first or 8 meV in the second, and that gain is counted. One that runs out of steps may have up to 50 meV left. The size correction (after Kumagai and Oba) uses a static permittivity of 9.2 to 9.7 by axis.", "Where Cu has a partly filled d or f shell, its levels are less sure, since r²SCAN misplaces such a shell.", "Each charge's spin was chosen at a k-point that splits degenerate levels, and in PBEsol unless another came close there, so a higher one may be the true one. Only the nearest neighbours are listed, so longer bonds may be left out.", "The remaining notes are on the crystal's structure and ground state.", "r²SCAN puts Cu's and Ag's filled d levels too high, so such a compound's gap is typically 0.6 to 1.1 eV too narrow, and can close."], "caution": "Some of these results are doubtful; see the notes after them.", "values": {"host_band_gap_eV": 2.06, "stable_charges": null, "transition_levels": [{"charges": "0/-1", "above_valence_band_eV": null, "below_conduction_band_eV": null}, {"charges": "-1/-2", "above_valence_band_eV": null, "below_conduction_band_eV": null}], "formation_energy_with_fermi_level_at_valence_band_top_eV": {"0": null, "-1": null, "-2": 2.87}, "formation_energy_with_fermi_level_in_mid_gap_eV": null, "growth_for_these_energies": {"favours_the_defect": "most", "chemical_potentials_from_elements_at_0_K_eV": {"Cu": -0.04, "In": -1.31}, "in_equilibrium_with": ["solid CuInS₂ from the Materials Project", "solid Cu₂InS₃ from Alexandria"]}, "opposite_growth": {"chemical_potentials_from_elements_at_0_K_eV": {"Cu": 0.0, "In": -0.25}, "in_equilibrium_with": ["solid CuInS₂ from the Materials Project", "solid InS from the Materials Project"], "adds_to_formation_energy_eV": 1.02}, "unpaired_electrons": {"0": 2, "-1": 1, "-2": 0}}, "structure": {"cell": {"a": 5.406, "c": 10.805}, "sites": [["Cu", "2a", 0, 0, 0], ["Cu", "2c", 0, 0.5, 0.25], ["In", "2b", 0, 0, 0.5], ["Al", "2d", 0, 0.5, 0.75], ["S", "8g", 0.2319, 0.2399, 0.8674]], "relaxed_in": "r²SCAN", "starting_structure": "a calculated one from the Materials Project"}, "ground_state": {"method": "r²SCAN", "program": "our DFT code", "energy_above_hull_meV_per_atom": 5, "magnetic_order": "none"}, "notes_on_the_results": {"notes": ["Aligned by the mean electrostatic potential, HSE06's valence-band top lies 0.77 eV below r²SCAN's, and its conduction-band bottom 0.10 eV above r²SCAN's, whose gap is 1.19 eV with the supercell's settings. Unless it is said below, a deep level stays put while those edges move, so its depth changes by that edge's shift.", "It isn't known whether the defect can turn positive.", "At a charge of −2, it has 4 S at 2.32 Å, where In had 4 S at 2.48 Å. At a charge of −1, with one unpaired electron, it has 4 S at 2.32 Å, where In had 4 S at 2.48 Å. At a charge of 0, with two unpaired electrons, it has 4 S at 2.31 Å, where In had 4 S at 2.48 Å.", "These energies put the crystal 5 meV per atom above its competing phases of other formulas, which is within the functional's error, so it is taken as level with them, which narrows the chemical potentials' range or fixes them.", "The following capture's numbers are only for information, and aren't settled, since the energy of one of its two charges isn't. At a charge of −1 the defect can capture a hole from the valence-band top, which frees 1.04 eV. The atoms then move, by 0.7 amu^½ Å in mass-weighted distance, and give 0.08 eV to phonons, so the emission peaks at 0.96 eV. Of that relaxation, 0.06 eV is the correction for the cell's size, mostly for the ions' polarisation beyond it. The motion and its forces are only those within the cell. They relax too little within the cell for the phonons' energy to be told from noise, but by a classical estimate the band is 0.15 eV wide at half its height at 300 K. As it came, that energy is 39 meV, for a Huang–Rhys factor of 2.0, which is only for information. The two states' parabolas cross 3.1 eV up, which is the classical barrier to capture without light. Any error in HSE06's gap passes into these energies. This isn't the light of a transition within Cu's own d or f shells, which wasn't calculated. With so little relaxation the barrier can't be told from noise either. In our tests in GaN, this method's emission peaks were 0.15 to 0.9 eV too low.", "This method gives each carrier all of its band edge's move from r²SCAN to HSE06, or none of it, though a carrier may really take a part. Carriers that several atoms near the defect share are given none, which may leave the calculated state too low at a charge of +1, 0 and −1. Carriers in a wide orbital are given all of it, which raises the calculated state by 3.1 eV at a charge of +2 and 0.8 eV at +1, and may be too much. So the energy at a charge of +2, +1, 0 or −1 turns on that, and isn't settled. That leaves the list of stable charges, the formation energy in mid-gap and the levels (0/−1) and (−1/−2) unsettled.", "These numbers aren't settled, and are only for information. The charges that came out stable are 0, −1 and −2. With the Fermi level at the valence-band top, the formation energy came out at 2.49 eV at a charge of +2, 0.40 eV at +1, 0.19 eV at 0 and 1.23 eV at −1. Counted from the valence-band top, the runs put the level (0/−1) at 1.04 eV and the level (−1/−2) at 1.64 eV. In mid-gap the formation energy came out at 0.19 eV.", "With the Fermi level near enough to the conduction-band bottom its energy may be below zero, and if so it would form until it had pushed the Fermi level back.", "At one or more charges, the potentials at the distant atoms, on which the correction for the supercell's size is aligned, disagree among themselves. So that correction is unusually uncertain there, and the values that it's likeliest to spoil aren't given."], "on_the_method": {"known_error": "This sort of defect wasn't checked systematically, but donors' levels deeper than 0.1 eV were 0.4 eV from measured ones on average, and anion vacancies' 0.6 eV; formation energies were 0.5 eV off for Schottky and Frenkel pairs, nearly all in halides, and a like calculation of neutral oxygen vacancies was 0.8 eV off."}}, "run_times": {"this_property": ["Our DFT code, r²SCAN single point (8 atoms, 75 k-points): 6 s on 4 vCPUs (Intel Xeon 6975P-C).", "Our DFT code, HSE06 single point (8 atoms, 5×5×5 k-mesh): 42 s on 16 vCPUs (AMD EPYC).", "Our DFT code, r²SCAN single point with band energies (8 atoms, 128 k-points, bands at 4 k-points): 8 s on 4 vCPUs (AMD EPYC).", "Our DFT code, r²SCAN DFPT Γ-point phonons, permittivity and Born charges with their ground state (8 atoms, 128 k-points, further k-points of its own for the field's response): 32 s on 16 vCPUs (AMD EPYC 9R45).", "pydefect, finite-size charge corrections, 31 runs: 2 to 4 s each on 4 vCPUs (AMD EPYC), summing to 81 s.", "Its runs, timed or not, include those on the perfect crystal, and any on an element, but not those behind its hull of competing phases."]}}